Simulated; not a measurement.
{"material": "amorphous SiO₂/largely crystalline HfO₂ with an oxide layer of 50% W and 50% Yb, at 10.9×10¹⁴ cations/cm²", "family": "thinner and thicker dipole layers between amorphous silica and largely crystalline hafnia", "design": {"dopant": "Yb", "codopant": "W", "share": 50, "cations": 12}, "added_cations_1e14_per_cm2": {"W": 5.44, "Yb": 5.44}, "method": "Learned potentials made this structure. NEP89 quenched the two films, and PET-MAD relaxed them, and then, with every mass set to 25 u, melted the middle of the stack at 5000 K, held it at 3200 K for 4.5 ps, cooled it to 1400 K in 9 ps and then to 100 K, and relaxed it. r²SCAN in VASP at 420 eV (PAW, Γ point, dipole correction) then relaxed it for up to 12 steps, towards 0.12 eV/Å. Atoms tagged 0 stayed where the potentials put them, and those tagged 2 moved as one body. A threshold shift is the vacuum step of a blank, which is the same stack with a layer of HfO₂, less this stack's. The learned potential is poor for open 4f shells, so it melted Lu in place of Yb, and only the DFT relaxation tells the two apart. There Yb is trivalent, with its 4f electrons held in the core, so their levels are left out of the gap. Our DFT code has no PAW file of Eu, Gd or Yb with 4f in the core, so VASP calculated these cells. The undoped ones are our DFT code's. The blank's layer has as many cations as this one. What HSE06 adds to the blank is taken from a blank with eight. No cell was tested for whether bonds still join the silica to the hafnia.", "check_against_measurements": "At this dose the method failed its check. With La, Al and Y, mean shifts from the blank were 0.37 V off, where predicting no shift gives 0.29, though the three came out in the measured order. From the stack with no layer, which wasn't the check's zero, they were 0.20 V off. The measured values were interpolated or scaled from other doses, and the other elements and quantities are unchecked at this one. No measured shift was compared for W. No measured shift was compared for Yb.", "limits": "There is no silicon channel, gate metal or fixed charge, and the layer was put at the interface by hand. The potentials have no explicit long-range electrostatics. PET-MAD's energies favour large dipoles more than r²SCAN's do, so it probably exaggerates differences between layers. The slab's free faces can set its gap. The melt's height is fixed by an assumed volume for each oxide, which the added thickness mostly repeats.", "note": "This is one small glass. Its step scatters from glass to glass by 0.6 to 1.2 V, depending on the layer, so only the mean of many is a prediction. A state's shares are of its weight inside VASP's PAW spheres, and another division would give other shares.", "zero_of_the_shifts": "The blank only adds HfO₂ to HfO₂, which should shift nothing, yet its vacuum step lies 0.41 ± 0.05 V from that of the stack with no layer, for an unknown cause. So the zero of these shifts is unsure by about that much, and those from the blank were mostly more negative than the measured ones. This layer's mean shift is negative from the blank and positive from the stack with no layer, so the calculation doesn't show which way it moves a threshold.", "threshold_shift_of_all_cells_V": {"mean": -0.281, "standard_error": 0.092, "cells": 128, "mean_from_the_stack_with_no_layer": 0.129}, "r2SCAN": {"vacuum_step_hafnia_less_silica_eV": -3.18, "slab_gap_eV": 2.014, "highest_filled_state_shares": {"Si": 0.01, "O": 0.93, "Hf": 0.0, "Yb": 0.06, "W": 0.0}, "lowest_empty_state_shares": {"Si": 0.0, "O": 0.19, "Hf": 0.12, "Yb": 0.0, "W": 0.69}, "threshold_shift_V": 1.244, "largest_force_left_eV_per_angstrom": 0.118, "dopants": {"W": {"effective_coordination_number": 4.57, "oxygen_bond_angstrom": 1.846, "share_of_its_oxygens_on_Si": 0.11, "share_of_its_oxygens_on_Hf": 0.44}, "Yb": {"effective_coordination_number": 5.36, "oxygen_bond_angstrom": 2.206, "share_of_its_oxygens_on_Si": 0.48, "share_of_its_oxygens_on_Hf": 0.13}}, "Si_O_Si_bridges": 39, "oxygens_on_one_Si": 18, "O_O_bonds": 0}, "structure_from_the_learned_potentials": {"cell_angstrom": [10.5, 10.5, 32.0], "elements": "Si O Si Si Si O O Si O O Si O O O O O Si O Si O O O O Si O Si Si O O O O Si O O O Si Si Si O O O Si Si Si Si O Si O O O O O O Si O O Si O O O O O O O O O Si O O Si O O Hf Hf O O O O Hf O Hf O O O O O O O Hf O O O O Hf Hf O O O Hf Hf O O Hf Hf O O O Hf O O O O O O O Hf Hf O Hf O O O O O O O O Hf O Hf O Hf Hf O O Hf O Hf O Hf O Hf Hf O Yb O O Yb O W O O O O O W O O Yb O W O O O O W O Yb O Yb W O Yb O O O O W O O O O O", "tags": "000101000001100001110101011000110100001110110110101011000011010011101011212221211122111211212222122122212211221122212211112211121211211221221111111111111111111111111111111111111111111", "positions_angstrom": [[4.517, 4.554, 6.384], [3.075, 4.313, 7.077], [4.161, 9.939, 6.401], [6.32, 9.579, 11.977], [8.043, 7.101, 6.466], [4.253, 0.765, 10.402], [4.951, 3.144, 5.727], [3.866, 0.668, 8.882], [1.1, 3.578, 8.744], [8.564, 9.489, 8.832], [5.426, 1.963, 6.744], [9.968, 0.521, 10.703], [10.454, 9.28, 19.152], [9.339, 2.092, 8.472], [1.422, 2.11, 6.636], [8.844, 5.83, 5.87], [1.598, 0.598, 7.217], [5.096, 10.449, 12.633], [4.259, 1.194, 11.966], [5.643, 8.355, 11.17], [9.036, 8.365, 6.528], [2.162, 5.489, 13.033], [6.899, 2.22, 7.31], [8.276, 9.041, 14.444], [2.257, 0.732, 8.696], [5.066, 6.829, 11.145], [8.81, 9.957, 10.406], [7.51, 6.721, 7.964], [4.508, 1.939, 8.098], [8.569, 0.456, 6.575], [9.236, 8.647, 11.303], [10.31, 8.436, 12.49], [5.689, 4.797, 7.491], [5.276, 10.028, 17.481], [2.621, 10.382, 6.182], [6.006, 6.187, 8.263], [9.541, 4.578, 6.586], [8.461, 1.982, 7.091], [3.401, 6.815, 10.999], [5.685, 6.098, 9.83], [0.747, 9.679, 12.958], [9.264, 9.726, 7.365], [0.776, 4.915, 13.742], [1.21, 2.528, 15.503], [1.624, 3.633, 7.191], [2.772, 1.038, 12.578], [10.05, 5.575, 19.71], [5.227, 0.574, 5.929], [5.448, 6.133, 12.531], [0.638, 4.596, 6.326], [3.061, 7.882, 13.346], [5.017, 7.252, 7.542], [0.833, 7.325, 11.901], [2.357, 6.926, 12.239], [9.304, 4.631, 8.219], [4.519, 5.859, 5.393], [5.155, 7.275, 5.916], [0.322, 10.137, 7.41], [7.311, 10.38, 10.964], [1.612, 8.961, 15.862], [6.736, 7.377, 5.532], [7.286, 8.412, 15.634], [4.384, 8.617, 5.494], [4.37, 9.854, 8.04], [9.458, 8.055, 13.87], [9.75, 3.426, 10.681], [9.073, 3.612, 12.172], [8.979, 3.137, 6.069], [1.359, 0.999, 14.96], [10.008, 3.449, 9.104], [4.987, 2.6, 12.233], [7.469, 3.816, 12.078], [3.702, 2.778, 25.087], [1.933, 6.501, 22.387], [8.945, 1.367, 24.602], [3.704, 1.405, 26.561], [1.954, 3.896, 24.785], [0.867, 4.866, 22.51], [0.203, 2.781, 25.082], [7.219, 0.19, 22.52], [5.498, 1.449, 22.57], [4.182, 7.838, 18.057], [5.45, 1.367, 24.601], [3.7, 6.665, 26.532], [0.254, 6.65, 20.737], [0.191, 7.726, 22.888], [2.135, 9.99, 21.648], [1.957, 9.152, 24.773], [8.82, 8.221, 18.551], [2.434, 7.691, 20.691], [7.202, 4.226, 26.606], [7.493, 0.056, 19.718], [3.699, 4.223, 26.607], [0.205, 8.036, 25.053], [5.45, 5.374, 26.171], [8.95, 3.893, 24.79], [8.573, 8.052, 20.77], [3.708, 9.462, 26.591], [8.955, 0.111, 26.179], [6.902, 9.188, 21.268], [5.45, 3.893, 24.795], [0.204, 4.226, 26.6], [7.205, 8.032, 25.057], [7.286, 3.856, 21.179], [0.201, 6.665, 26.525], [5.448, 6.62, 24.579], [2.315, 2.928, 20.312], [8.838, 6.642, 22.339], [5.459, 9.15, 24.776], [1.954, 6.625, 24.575], [10.299, 2.316, 16.361], [3.757, 0.897, 15.93], [7.199, 1.408, 26.563], [0.206, 9.463, 26.591], [0.204, 1.407, 26.552], [9.015, 1.283, 22.528], [3.706, 8.033, 25.055], [7.199, 6.666, 26.534], [4.235, 3.753, 20.083], [6.869, 8.198, 18.262], [7.195, 5.397, 22.612], [5.437, 6.488, 16.426], [8.946, 6.622, 24.576], [7.209, 9.462, 26.596], [7.17, 2.693, 22.955], [5.305, 7.891, 20.924], [4.903, 10.152, 21.886], [1.954, 5.374, 26.164], [0.299, 4.274, 19.187], [7.199, 2.779, 25.088], [0.221, 2.376, 22.926], [1.115, 2.654, 18.427], [8.952, 5.373, 26.166], [9.583, 8.544, 16.794], [7.187, 7.881, 22.861], [5.457, 0.111, 26.18], [1.958, 1.369, 24.6], [1.893, 3.22, 22.306], [8.954, 9.15, 24.774], [1.958, 0.111, 26.177], [5.68, 5.076, 20.652], [0.425, 8.87, 20.979], [5.322, 6.351, 22.296], [2.866, 6.244, 15.875], [8.41, 2.043, 15.12], [0.293, 5.67, 15.04], [3.702, 9.951, 19.452], [0.214, 10.37, 16.523], [8.957, 10.418, 14.968], [3.412, 6.311, 17.577], [10.006, 4.815, 12.741], [3.472, 5.113, 21.86], [9.41, 2.286, 13.093], [3.736, 2.536, 22.926], [2.054, 3.186, 16.748], [8.144, 1.607, 18.945], [7.821, 1.311, 17.23], [7.183, 9.16, 13.273], [0.645, 7.141, 16.352], [9.48, 6.371, 18.42], [6.212, 3.437, 13.552], [4.63, 8.705, 15.322], [1.781, 6.547, 18.196], [4.353, 2.156, 18.486], [1.967, 0.723, 17.974], [3.576, 9.134, 20.986], [4.92, 4.311, 14.423], [4.465, 6.435, 14.346], [7.595, 3.963, 14.64], [0.607, 1.147, 12.321], [3.838, 0.674, 17.656], [9.877, 10.23, 21.857], [2.809, 9.858, 14.285], [3.694, 7.669, 22.9], [8.824, 5.18, 20.754], [8.648, 2.303, 20.875], [3.985, 4.813, 18.426], [5.778, 8.278, 16.684], [7.34, 3.216, 19.046], [1.239, 3.387, 14.138], [5.598, 2.498, 20.872], [9.969, 1.509, 18.792], [6.438, 1.798, 14.239]]}, "structure_after_r2SCAN": {"cell_angstrom": [10.5, 10.5, 32.0], "elements": "Si O Si Si Si O O Si O O Si O O O O O Si O Si O O O O Si O Si Si O O O O Si O O O Si Si Si O O O Si Si Si Si O Si O O O O O O Si O O Si O O O O O O O O O Si O O Si O O Hf Hf O O O O Hf O Hf O O O O O O O Hf O O O O Hf Hf O O O Hf Hf O O Hf Hf O O O Hf O O O O O O O Hf Hf O Hf O O O O O O O O Hf O Hf O Hf Hf O O Hf O Hf O Hf O Hf Hf O Yb O O Yb O W O O O O O W O O Yb O W O O O O W O Yb O Yb W O Yb O O O O W O O O O O", "tags": "000101000001100001110101011000110100001110110110101011000011010011101011212221211122111211212222122122212211221122212211112211121211211221221111111111111111111111111111111111111111111", "positions_angstrom": [[4.517, 4.554, 6.384], [3.075, 4.313, 7.077], [4.161, 9.939, 6.401], [6.342, 9.444, 12.002], [8.043, 7.101, 6.466], [4.305, 0.699, 10.394], [4.951, 3.144, 5.727], [3.866, 0.668, 8.882], [1.1, 3.578, 8.744], [8.564, 9.489, 8.832], [5.426, 1.963, 6.744], [9.956, 0.466, 10.748], [10.623, 8.907, 19.197], [9.339, 2.092, 8.472], [1.422, 2.11, 6.636], [8.844, 5.83, 5.87], [1.598, 0.598, 7.217], [5.112, 10.323, 12.647], [4.31, 1.086, 11.956], [5.648, 8.221, 11.225], [9.036, 8.365, 6.528], [2.191, 5.338, 13.002], [6.899, 2.22, 7.31], [8.343, 8.858, 14.403], [2.257, 0.732, 8.696], [5.104, 6.688, 11.145], [8.823, 9.888, 10.407], [7.51, 6.721, 7.964], [4.508, 1.939, 8.098], [8.569, 0.456, 6.575], [9.29, 8.553, 11.257], [10.372, 8.304, 12.426], [5.689, 4.797, 7.491], [5.438, 9.766, 17.449], [2.621, 10.382, 6.182], [6.006, 6.187, 8.263], [9.541, 4.578, 6.586], [8.461, 1.982, 7.091], [3.449, 6.648, 10.972], [5.741, 6.021, 9.828], [0.827, 9.534, 12.896], [9.264, 9.726, 7.365], [0.824, 4.765, 13.729], [1.336, 2.343, 15.409], [1.624, 3.633, 7.191], [2.826, 0.91, 12.56], [10.168, 5.257, 19.566], [5.227, 0.574, 5.929], [5.482, 5.942, 12.512], [0.638, 4.596, 6.326], [3.122, 7.701, 13.307], [5.017, 7.252, 7.542], [0.888, 7.186, 11.839], [2.399, 6.762, 12.195], [9.304, 4.631, 8.219], [4.519, 5.859, 5.393], [5.155, 7.275, 5.916], [0.322, 10.137, 7.41], [7.329, 10.263, 11.012], [1.722, 8.782, 15.763], [6.736, 7.377, 5.532], [7.426, 8.191, 15.635], [4.384, 8.617, 5.494], [4.37, 9.854, 8.04], [9.519, 7.885, 13.799], [9.769, 3.397, 10.684], [9.108, 3.527, 12.169], [8.979, 3.137, 6.069], [1.455, 0.822, 14.85], [10.008, 3.449, 9.104], [5.038, 2.49, 12.239], [7.504, 3.736, 12.101], [3.846, 2.251, 24.971], [2.085, 6.01, 22.284], [9.089, 0.84, 24.485], [3.848, 0.879, 26.445], [2.098, 3.369, 24.668], [0.979, 4.412, 22.427], [0.347, 2.254, 24.966], [7.365, -0.249, 22.366], [5.647, 1.019, 22.448], [4.299, 7.572, 18.049], [5.594, 0.84, 24.485], [3.844, 6.139, 26.416], [0.395, 6.232, 20.68], [0.343, 7.24, 22.82], [2.305, 9.536, 21.602], [2.101, 8.626, 24.657], [8.949, 8.007, 18.507], [2.598, 7.248, 20.612], [7.346, 3.7, 26.489], [7.79, -0.442, 19.591], [3.843, 3.697, 26.491], [0.349, 7.509, 24.937], [5.594, 4.847, 26.055], [9.095, 3.366, 24.674], [8.717, 7.624, 20.714], [3.852, 8.935, 26.475], [9.099, -0.416, 26.063], [7.054, 8.74, 21.156], [5.594, 3.367, 24.679], [0.348, 3.699, 26.484], [7.349, 7.506, 24.941], [7.434, 3.431, 21.075], [0.345, 6.139, 26.409], [5.592, 6.094, 24.463], [2.424, 2.551, 20.223], [9.009, 6.183, 22.202], [5.603, 8.624, 24.66], [2.098, 6.099, 24.459], [10.45, 2.123, 16.32], [3.895, 0.628, 15.837], [7.343, 0.881, 26.446], [0.35, 8.937, 26.475], [0.348, 0.88, 26.436], [9.164, 0.833, 22.428], [3.85, 7.506, 24.938], [7.343, 6.139, 26.417], [4.347, 3.379, 20.012], [6.985, 7.83, 18.261], [7.388, 4.937, 22.517], [5.513, 6.204, 16.41], [9.09, 6.095, 24.46], [7.353, 8.936, 26.48], [7.315, 2.228, 22.862], [5.432, 7.473, 20.818], [5.061, 9.739, 21.733], [2.098, 4.847, 26.048], [0.436, 3.98, 19.014], [7.344, 2.253, 24.972], [0.37, 1.918, 22.832], [1.252, 2.369, 18.278], [9.096, 4.847, 26.05], [9.72, 8.39, 16.785], [7.273, 7.391, 22.741], [5.601, -0.415, 26.064], [2.102, 0.843, 24.483], [2.037, 2.789, 22.208], [9.098, 8.624, 24.658], [2.102, -0.415, 26.061], [5.814, 4.666, 20.615], [0.602, 8.439, 20.966], [5.527, 5.945, 22.208], [2.94, 6.015, 15.839], [8.472, 1.887, 15.073], [0.393, 5.469, 15.074], [3.765, 9.656, 19.358], [0.31, 10.186, 16.375], [9.04, 10.244, 14.886], [3.539, 6.032, 17.536], [10.027, 4.728, 12.77], [3.566, 4.609, 21.763], [9.448, 2.197, 13.09], [3.867, 2.043, 22.834], [2.23, 2.942, 16.645], [8.328, 1.216, 18.861], [7.984, 0.98, 17.138], [7.194, 8.986, 13.294], [0.788, 6.965, 16.345], [9.619, 6.154, 18.34], [6.267, 3.3, 13.556], [4.749, 8.435, 15.303], [1.902, 6.321, 18.16], [4.486, 1.876, 18.406], [2.082, 0.455, 17.846], [3.73, 8.711, 20.84], [4.957, 4.14, 14.455], [4.522, 6.256, 14.322], [7.647, 3.812, 14.689], [0.658, 1.036, 12.335], [3.957, 0.39, 17.564], [10.046, 9.762, 21.883], [2.912, 9.685, 14.169], [3.855, 7.145, 22.824], [8.946, 4.79, 20.597], [8.797, 1.877, 20.794], [4.046, 4.525, 18.444], [5.903, 8.003, 16.674], [7.5, 2.834, 18.987], [1.294, 3.219, 14.061], [5.731, 2.112, 20.797], [10.148, 1.162, 18.678], [6.537, 1.627, 14.199]]}, "run_times": ["melt and quench of 2 cells with the learned potential PET-MAD, 64 runs (183 atoms): 2,363 to 5,221 s each on 4 vCPUs (AMD EPYC, Intel Xeon).", "r²SCAN relaxation in VASP, 128 runs (183 atoms): 1,918 to 6,652 s each on 16 vCPUs (AMD EPYC, Intel Xeon).", "HSE06 single point in VASP, 4 runs (183 atoms): 1,917 to 3,871 s each on 16 vCPUs (AMD EPYC)."]}